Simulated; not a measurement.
{"property": "capture of carriers at a defect's level", "host": "rhombohedral LaAlO₃", "formula": "LaAlO3", "space_group": "R-3c", "defect": "an interstitial H", "symbol": "H_i", "level": "(0/-1)", "series": ["Capture at the levels of H_i in rhombohedral LaAlO₃", "Capture at the (0/-1) level of H_i in rhombohedral LaAlO₃, alone and with a neighbouring defect", "Capture at the (0/-1) level of interstitials in rhombohedral LaAlO₃", "Capture at the (0/-1) level of interstitial H, in several hosts"], "method": "Every value is calculated by DFT, and not measured, in our plane-wave PAW DFT code. Each is under its method's name: the screened hybrid HSE06; DD-r²SCAN, which is r²SCAN with a share of 1/ε∞ = 0.226 of unscreened exact exchange; the middle-range hybrid HISS; or plain r²SCAN, whose gap is too narrow. The cell has 160 sites, on r²SCAN's lattice, with one mean-value k-point and smooth cutoffs centred on 510 eV (HSE06 and HISS) and 540 eV (DD-r²SCAN and r²SCAN). Each charge's start came from a search of many sites, shapes and spins in r²SCAN and HSE06, on an earlier build. HSE06 relaxed those starts. To find two states that a downhill path joins, one charge's structure is then given the other charge and relaxed. Each method relaxed both states at those spins, and followed each along the line through the minima, with closed shells kept unpolarised. Lower electronic states were searched for at both minima's structures, and not at the other points. The points take a looser SCF tolerance than the default, which moved a test's energy by under 0.2 meV. Where the carrier leaves its orbital on the defect, the difference of the two curves is extended as a straight line. Levels have Kumagai and Oba's correction (Phys. Rev. B 89, 195205), and count from that method's own band edges. The ions beyond the cell are added, as a second vibration that a point charge displaces, to the relaxation energies, Huang–Rhys factors, light, barriers and cross-sections. Cross-sections follow Alkauskas, Yan and Van de Walle (Phys. Rev. B 90, 075202), on each method's anharmonic curves. All take HSE06's electron–phonon coupling with the bands within 26 meV of the edge, uncorrected for the cell's charge, and a point charge's Sommerfeld factor at HSE06's harmonic mean mass. That analysis is by our own code. There is no spin–orbit coupling, dispersion term, vibrational entropy or narrowing of the gap by vibrations.", "lab_check": {"result": "This kind missed most of the marks that were set before it was compared with measurements. Only its levels passed. The figures are HSE06's, mostly for Si, Ge and GaN, and no gate oxide or silicon nitride was checked.", "levels": "Passed in HSE06 and DD-r²SCAN, and missed in the other two. 55 of 57 were found, and missed by 0.13 eV on average (10% of the gap), and by up to 0.67. DD-r²SCAN's missed by 0.13, HISS's by 0.18 and r²SCAN's by 0.28. Differences within a host missed by 0.14 eV, which is 90% of their mean size, though those over 0.2 eV had the right sign in 93% of pairs. The only three in oxides (Ga₂O₃ and ZnO) were all about 0.4 eV too shallow (34 to 71% of their depth). HSE06's gaps of GaN and AlN are 8% too narrow, and the other hybrids' 5 to 16% too wide. Oxides' gaps may be further off.", "relaxation_energies": "Missed. 20 were too large by 0.17 eV on average (53% of the measured mean), as an offset and not a factor, and the other hybrids' were larger still. In GaN about 0.07 eV of that comes from how the measured ones are defined. Changes within a host were good to 28%, and those over 0.1 eV had the right sign in 96% of pairs. Ten phonon energies were 37% too low, largely as they leave out the ions beyond the cell.", "light": "Missed. All 16 energies were too low, by 0.45 eV on average (17%; DD-r²SCAN's missed by 12% and HISS's by 11%) and by up to 1.3 in ZnO, though changes over 0.2 eV within a host all had the right sign. Ten widths in GaN were within 11% on average, but their order was unreliable.", "cross_sections": "Missed badly. 30 of 44 got a value. The 16 that release under three times their relaxation energy were off by a median factor of 10, and by up to 10⁵. The other 14 were off by a median factor of about 6,000, and by up to 10¹⁰ or more, nearly all too low, as were all 7 at attractive centres.", "barriers": "Missed. The cross-sections' own had a value for only 11, which missed by 0.02 eV on average, or as much as their size. Of the 16 classical barriers on the curves, 8 were under 0.1 eV, and the rest were 0.12 to 2.3 eV. So a high barrier or a small cross-section here doesn't show that the real capture is slow."}, "known_error": "A random sample, of 69 levels of 25 defects, was repeated in HSE06 in a cell about twice as large, at one k-point. In gaps over 2 eV the levels moved by 0.3% of the gap on average, the relaxation energies by 1.5% of their mean and the barriers by 5% of theirs. In narrower gaps those were 1.3%, 7% and 27%, the last mostly in a few cases. Cross-sections typically moved under twofold, but at worst by over 10⁵ (in Ge). By the later, fuller set of those repeats, about one in nine distances between the minima, and one in seven Huang–Rhys factors, moved by 10% or more. Searching 26 crossings in all coordinates changed their barriers by about 20% of their mean, and lowered 5 by over 0.1 eV. In a small cell, VASP's HSE06 repeated 172 sums of the two relaxation energies to 0.3% of their mean in the wider gaps, and to 0.5% in the narrower. In one more it ended in another electronic state, and was 55% higher. A barrier that rests on an extended curve is rough. Searching 61 defects again, with three times the random moves, found a lower state at 7 of their 183 stable charges (4%).", "definitions": "Q is the mass-weighted distance along the straight line from the higher charge's minimum (x = 0) to the lower's (x = 1). A charge's relaxation energy is its energy at the other's structure above its own minimum. Its phonon energy is from the cell's curvature along Q about that minimum, and its Huang–Rhys factor counts the phonons in its relaxation. A barrier on the curves is the least classical energy at which the two states meet, with the carrier at its band's edge. Tunnelling or a crossing off the line can make a real activation energy far lower, and a repulsive centre's field adds to it. Marcus's is (released − λ)²/4λ, for the mean relaxation energy λ, where the two are within twofold. A capture is inverted if it releases more than the final charge's relaxation energy. Light's energies are vertical ones, between the level and that band's edge. They're given where they lie in the gap and both charges keep the carrier on the defect, and don't show that it glows. A width is at half height, for a Gaussian. It takes one vibration along the line for all those in the cell, and so is narrower than they would give wherever soft and stiff ones both take part. A cross-section is for direct capture by many phonons alone, into one final structure, and is the coefficient over √(3kT/m), with the density-of-states mass. It leaves out capture through excited or hydrogen-like states, other vibrations, Auger capture and light, so a real one can be far larger. The carrier is taken to be in its band, though many oxides trap holes by themselves. A host's atom between the sites, with an empty site beside it, has sometimes just swung aside by about 1 Å, with its bonds whole. A small v is a vacancy.", "notes_with_values_in_HSE06_unless_they_name_another_method": ["Some of these results are doubtful; see the notes after them."], "band_gap_eV": {"HSE06": 5.47, "DD-r²SCAN": 6.24, "HISS": 6.16, "r²SCAN": 4.39}, "level_above_valence_band_eV": {"HSE06": 3.24, "DD-r²SCAN": 3.74, "HISS": 3.8, "r²SCAN": 2.5}, "distance_between_the_minima_u½Å": {"HSE06": 2.28, "DD-r²SCAN": 2.37, "HISS": 2.39, "r²SCAN": 2.24}, "longest_move_of_an_atom_Å": {"HSE06": 0.74, "DD-r²SCAN": 0.72, "HISS": 0.72, "r²SCAN": 0.77}, "part_of_each_relaxation_energy_from_ions_beyond_the_cell_eV": 0.33, "states": [{"charge": 0, "net_spin_μB": 1, "structure_in_HSE06": "One H lies between the sites, with 1 O at 1.36 Å.", "relaxation_energy_eV": {"HSE06": 1.36, "DD-r²SCAN": 1.44, "HISS": 1.48, "r²SCAN": 1.28}, "phonon_energy_meV": {"HSE06": 47, "DD-r²SCAN": 48, "HISS": 49, "r²SCAN": 40}, "Huang_Rhys_factor": {"HSE06": 26.0, "DD-r²SCAN": 27.0, "HISS": 28.0, "r²SCAN": 28.0}}, {"charge": -1, "net_spin_μB": 0, "structure_in_HSE06": "One H lies between the sites, with 2 La at 1.94 Å and 4 O at 2.11 to 2.12 Å.", "relaxation_energy_eV": {"HSE06": 2.05, "DD-r²SCAN": 2.11, "HISS": 2.23, "r²SCAN": 1.98}, "phonon_energy_meV": {"HSE06": 48, "DD-r²SCAN": 47, "HISS": 48, "r²SCAN": 51}, "Huang_Rhys_factor": {"HSE06": 40.0, "DD-r²SCAN": 42.0, "HISS": 44.0, "r²SCAN": 36.0}}], "electron_capture": {"reaction": "H_i(0) + e⁻ → H_i(-1)", "centre": "neutral", "energy_released_eV": {"HSE06": 2.23, "DD-r²SCAN": 2.5, "HISS": 2.36, "r²SCAN": 1.89}, "barrier_rests_on_an_extended_curve_in": "HSE06, DD-r²SCAN and HISS", "barrier_on_the_curves_eV": {"HSE06": 0.0, "DD-r²SCAN": 0.02, "HISS": 0.0, "r²SCAN": 0.0}, "Marcus's_barrier_eV": {"HSE06": 0.04, "DD-r²SCAN": 0.08, "HISS": 0.03, "r²SCAN": 0.01}, "emitted_light_eV": {"HSE06": 0.17, "DD-r²SCAN": 0.39, "HISS": 0.13}, "absorbed_light_that_frees_the_carrier_eV": {"HSE06": 3.59, "DD-r²SCAN": 3.93, "HISS": 3.84, "r²SCAN": 3.16}, "direct_multiphonon_cross_section_at_300_K_cm²": {"HSE06": 1.4e-14, "DD-r²SCAN": 1.1e-14, "HISS": 1.5e-14, "r²SCAN": 1.4e-14}, "its_range_among_the_hybrids_in_decades": 0.1, "in_HSE06": {"coupling_eV_per_u½Å": 0.049, "coupling_taken_at": "H_i(-1)", "Sommerfeld_factor_at_300_K": 1.0, "coefficient_at_300_K_cm³_per_s": 2.2e-07, "cross_section_cm²": {"150 K": 2.2e-14, "450 K": 1.1e-14}, "its_activation_energy_near_300_K_eV": -0.02}}, "hole_capture": {"reaction": "H_i(-1) + h⁺ → H_i(0)", "centre": "attractive", "energy_released_eV": {"HSE06": 3.24, "DD-r²SCAN": 3.74, "HISS": 3.8, "r²SCAN": 2.5}, "barrier_on_the_curves_eV": {"HSE06": "not found, as the level stops moving", "DD-r²SCAN": "not found, as the level stops moving", "HISS": "not found, as the level stops moving", "r²SCAN": "not found, as the level stops moving"}, "Marcus's_barrier_eV": {"HSE06": 0.34, "DD-r²SCAN": 0.55, "HISS": 0.51, "r²SCAN": 0.12}, "emitted_light_eV": {"HSE06": 1.88, "DD-r²SCAN": 2.31, "HISS": 2.32, "r²SCAN": 1.23}, "its_width_at_0_K_eV": {"HSE06": 0.47, "DD-r²SCAN": 0.48, "HISS": 0.49, "r²SCAN": 0.46}, "absorbed_light_that_frees_the_carrier_eV": {"HSE06": 5.29, "DD-r²SCAN": 5.85, "HISS": 6.03}, "no_cross_section": "The curves give none."}, "agreement_between_methods": {"the_level_lies": {"in the gap's upper half": "HSE06, DD-r²SCAN, HISS and r²SCAN"}, "the_electron's_capture_is": {"inverted": "HSE06, DD-r²SCAN and HISS", "not inverted": "r²SCAN"}, "the_hole's_capture_is": {"inverted": "HSE06, DD-r²SCAN, HISS and r²SCAN"}, "range_of_λ_among_the_hybrids_as_percent_of_its_mean": 8}, "atoms_in_HSE06": {"orbital_that_takes_the_carrier": "By Löwdin's projections at x = 0.43 and one k-point, which can make like atoms differ, it has 27% on H1 (mostly s), 16% on La1 (mostly d), 15% on O1 (mostly p) and 15% on La2 (mostly d), and 2% on the half of the atoms that is furthest from the defect.", "bonds_and_near_distances_that_change_most_Å_from_0_to_-1": ["O1–H1 1.356 → 2.120", "La2–H1 2.149 → 1.944", "La1–H1 2.133 → 1.944", "O4–La2 2.810 → 2.997", "La4–O4 2.801 → 2.622", "La1–O4 2.587 → 2.750"], "columns": "atom | place at x = 0, in Å from the defect's middle | move to x = 1, in Å | moments at x = 0 and 1, in μB | Bader charges likewise", "nearest_atoms": ["H1 | 0.00 0.00 0.00 | 0.53 0.27 -0.44 | 0.23 0.00 | -0.01 -0.47", "O1 | -0.94 -0.72 0.66 | -0.02 0.00 0.03 | 0.23 0.00 | -1.43 -1.58", "O2 | -0.89 0.93 -1.69 | -0.07 0.07 -0.06 | 0.04 0.00 | -1.58 -1.58", "La1 | 0.59 1.93 0.68 | -0.03 -0.07 0.00 | 0.16 0.00 | 2.11 2.08", "O3 | 1.94 -0.42 0.81 | 0.08 -0.03 0.06 | 0.04 0.00 | -1.59 -1.58", "La2 | 0.56 -1.31 -1.61 | -0.06 -0.01 0.05 | 0.13 0.00 | 2.13 2.08", "Al1 | -2.21 0.29 -0.46 | 0.04 -0.01 0.02 | 0.01 0.00 | 2.59 2.59", "Al2 | 0.56 -1.31 1.79 | -0.03 0.02 -0.03 | 0.01 0.00 | 2.59 2.59", "O4 | 1.87 1.17 -1.44 | 0.16 0.09 -0.13 | 0.01 0.00 | -1.60 -1.58", "O5 | -1.92 1.81 0.65 | -0.03 0.01 0.00 | 0.00 0.00 | -1.59 -1.60", "O6 | 0.31 0.27 2.83 | 0.01 -0.01 0.02 | 0.00 0.00 | -1.59 -1.60", "O7 | 0.75 -2.83 0.67 | -0.01 0.00 0.00 | 0.00 0.00 | -1.59 -1.60", "O8 | -2.40 -1.27 -1.53 | 0.02 -0.01 0.00 | 0.00 0.00 | -1.59 -1.60", "Al3 | 0.52 1.82 -2.62 | 0.01 0.01 -0.01 | 0.01 0.00 | 2.59 2.59", "La3 | -2.16 -2.87 0.65 | 0.01 0.04 0.01 | 0.03 0.00 | 2.19 2.18", "La4 | 3.23 0.28 -3.72 | -0.01 0.01 0.03 | 0.00 0.00 | 2.19 2.19"]}, "curves_in_HSE06": {"columns": "x | Q in u½Å | the cell's energy in eV above its own minimum, of H_i(0) | of H_i(-1). Brackets mark a point that the curve leaves out, as one charge's electrons are changing their state there or before it, and a dash one that wasn't obtained.", "points": ["-0.31 | -0.70 | 0.112 | (2.387)", "0.00 | 0.00 | 0.000 | 1.726", "0.14 | 0.33 | 0.031 | 1.295", "0.29 | 0.65 | 0.121 | 0.892", "0.43 | 0.98 | 0.262 | 0.555", "0.57 | 1.31 | 0.438 | 0.301", "0.71 | 1.63 | 0.633 | 0.128", "0.86 | 1.96 | 0.834 | 0.031", "1.00 | 2.28 | 1.033 | 0.000", "1.30 | 2.97 | 1.424 | 0.124", "1.67 | 3.81 | 1.881 | 0.595", "2.03 | 4.63 | 2.435 | 1.427", "2.37 | 5.41 | (3.209) | 2.612"]}, "host_crystal": {"primitive_cell_Å": ["-2.6844 1.5498 4.3704", "-2.6844 -1.5498 -4.3704", "0.0000 -3.0997 4.3704"], "supercell_matrix": [[-1, 1, -1], [-1, 1, 3], [3, 1, -1]], "nearest_image_Å": 13.1, "means_over_directions_in_r²SCAN": {"optical_permittivity": 4.42, "static_permittivity": 27.1, "mean_longitudinal_optical_phonon_meV": 78}, "masses_of_one_band_and_valley_in_HSE06": {"electron": {"density_of_states": 0.57, "harmonic_mean": 0.56}, "hole": {"density_of_states": 2.6, "harmonic_mean": 1.6}}}, "notes_on_the_results": {"notes_with_values_in_HSE06_unless_they_name_another_method": ["H_i(0) is never the lowest charge (a negative U), by at least 1.05 eV: +1 and -1 are equal at 4.30 eV from the valence band's edge.", "In HSE06, DD-r²SCAN, HISS and r²SCAN the level stops moving along the line before it reaches the valence band. An excited state, which an extended curve may follow, or other motions could still take it there, so this doesn't show that holes are captured slowly.", "In HSE06, DD-r²SCAN, HISS and r²SCAN an atom moves by over 0.6 Å, so one straight vibration describes the change only roughly."]}, "run_times": ["HSE06 relaxation and search for lower electronic states in our DFT code, 3 runs (161 atoms): 24 to 30 s each on one H100.", "HSE06 in our DFT code: both charges' relaxations, the points of both curves, and the searches for lower electronic states (161 atoms): 167 s on one H100.", "HSE06 relaxation of the perfect supercell, and band edges in the primitive cell, in our DFT code (160 atoms): 13 s on one H100.", "HSE06 electron–phonon couplings with the band edges in our DFT code (161 atoms): 150 s on one H100.", "DD-r²SCAN in our DFT code: both charges' relaxations, the points of both curves, and the searches for lower electronic states (161 atoms): 212 s on one H100.", "DD-r²SCAN relaxation of the perfect supercell, and band edges in the primitive cell, in our DFT code (160 atoms): 14 s on one H100.", "HISS in our DFT code: both charges' relaxations, the points of both curves, and the searches for lower electronic states (161 atoms): 234 s on one H100.", "HISS relaxation of the perfect supercell, and band edges in the primitive cell, in our DFT code (160 atoms): 25 s on one H100.", "r²SCAN in our DFT code: both charges' relaxations, the points of both curves, and the searches for lower electronic states (161 atoms): 976 s on 32 vCPUs (AMD EPYC 9755).", "r²SCAN relaxation of the perfect supercell, and band edges in the primitive cell, in our DFT code (160 atoms): 40 s on 32 vCPUs (Intel Xeon)."]}